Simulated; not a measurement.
{"subject": "Segregation of Ta in place of Al to the Σ5 (310)[001] symmetric tilt boundary of CuAl2 (θ phase)", "series": ["Guests in place of Al at the Σ5 (310)[001] symmetric tilt boundary of CuAl2 (θ phase), in which the guest changes", "Ta in place of Al at the grain boundaries of CuAl2 (θ phase), in which the boundary changes"], "method": "Plane-wave PAW r²SCAN, at a cutoff of 450 eV, with no spin–orbit coupling, zero-point energy or entropy. The periodic cell has 168 sites and one guest for every 0.91 nm² of the boundary, 9.6 Å from its images. Its size is fixed, and its second boundary, whose atoms are held, is 13.4 Å away. The learned potential PET-MAD proposed forms at the boundary from 66 starts. r²SCAN relaxed 7 of those forms, mostly the likeliest to be lowest. The perfect crystal, in a cell of 96 sites, was searched likewise. Throughout, the perfect crystal included, the guest replaces one Al atom. It may prefer another sort of site, which isn't compared here. A guest beside a vacancy wasn't tried, and a large one may lie lower there. Relaxations ran to 0.015 eV/Å, looser than the program's default, on 4 k-points with a Gaussian smearing of 0.25 eV. Each energy is a single point on 23 k-points, at a smearing of 0.15 eV, with a search for lower electronic states, extrapolated to no smearing. In those the program solves a few k-points and interpolates to the rest, which isn't its default, and the search's trials take a coarser mesh. The other cells' meshes are about as dense. The other methods are such single points on r²SCAN's lowest structures, scaled to their own volume of CuAl2: PBEsol (360 eV, lengths × 1.0011) and RPBE (360 eV, lengths × 1.0199). Neighbours are an element's atoms up to 1.25 times as far as its nearest. A Bader charge is left out where the program warned that the basins are ill-defined. A segregation energy is a form's energy less that of the guest's lowest form in the perfect crystal, so a negative one means that the boundary binds it. Whether the guest would dissolve or precipitate isn't tested.", "known_errors": "In our tests on 6 cases in conducting compounds, twice the area moved the lowest segregation energy by 0.03 eV on average (3% of the mean size, and at most 0.05 eV), and the change in the work of separation by 0.02 eV on average (2% of the mean size, and at most 0.03 eV). Harder searches on other potentials found a form over 0.05 eV lower, in the bulk or at the boundary, in 1 of 20 random cases, and on the faces in 1 of 20. The wider cells were of NiAl, RuAl and TiN, the searches were in those, ZrN and TaN, and neither had a silicide or an antisite.", "lab_check": "Too few measurements could be compared to pass or fail our segregation energies in conducting compounds. Against the only one, a loosely measured free energy in NiAl, r²SCAN bound the guest too strongly, by 438% of the measured size.", "clean_boundary": {"method": "r²SCAN", "crystal": "θ phase", "sigma": 5, "disorientation_deg": 36.87, "energy_J_m2": 0.273, "excess_volume_A": 0.07, "work_of_separation_J_m2": 2.49, "roomiest_hole_radius_A": 1.96, "roomiest_hole_radius_in_the_bulk_A": 1.85, "repeat_in_coincidence_cells": 1, "found_by": "A search of 829 trials on interatomic potentials, ranked by the learned PET-MAD, varied the grains' slide, the boundary's number of atoms and its repeat, at the crystal's composition. r²SCAN relaxed the lowest candidates, and this is the lowest of those that ended soundly, or the simplest that ties with it."}, "in_the_perfect_crystal": [{"form": "in place of Al", "r²SCAN": {"site_without_the_guest": {"neighbours": "4 Cu at a mean 2.56 Å and 11 Al at a mean 3.04 Å", "Voronoi_volume_A3": 15.6}, "guest_to_neighbours_A": {"Al": [2.66, 2.91, 2.92, 2.93, 2.93, 2.94, 2.95, 3.08, 3.08], "Cu": [2.7, 2.7, 2.71, 2.71]}, "guest_Voronoi_volume_A3": 16.0, "largest_move_of_the_host_A": 0.21, "guest_Bader_charge_e": 0.13}}], "at_the_boundary": [{"form": "in place of Al, on the plane (the roomiest site)", "such_places_per_nm2": 2.2, "r²SCAN": {"site_without_the_guest": {"neighbours": "7 Al at a mean 2.88 Å and 4 Cu at a mean 2.83 Å", "Voronoi_volume_A3": 17.2}, "guest_to_neighbours_A": {"Al": [2.72, 2.73, 2.82, 2.82, 2.93, 2.95, 3.06, 3.24, 3.25, 3.31, 3.31], "Cu": [2.92, 2.92, 2.93, 2.93]}, "guest_Voronoi_volume_A3": 17.3, "largest_move_of_the_host_A": 0.12, "guest_Bader_charge_e": -0.1, "segregation_energy_eV": -0.4}}, {"form": "in place of Al, on the plane", "such_places_per_nm2": 2.2, "r²SCAN": {"site_without_the_guest": {"neighbours": "2 Cu at a mean 2.54 Å and 11 Al at a mean 2.90 Å", "Voronoi_volume_A3": 15.5}, "guest_to_neighbours_A": {"Al": [2.69, 2.69, 2.9, 2.9, 2.91, 2.91, 2.93, 2.93, 2.93, 2.97, 2.97], "Cu": [2.71, 2.71]}, "guest_Voronoi_volume_A3": 15.9, "largest_move_of_the_host_A": 0.16, "segregation_energy_eV": -0.28}}, {"form": "in place of Al, 1.4 Å from the plane", "such_places_per_nm2": 4.39, "r²SCAN": {"site_without_the_guest": {"neighbours": "4 Cu at a mean 2.59 Å and 11 Al at a mean 3.04 Å", "Voronoi_volume_A3": 15.9}, "guest_off_that_site_A": 0.62, "guest_to_neighbours_A": {"Al": [2.67, 2.82, 2.82, 2.86, 2.87, 2.94, 2.94, 3.06, 3.06], "Cu": [2.79, 2.79, 2.93, 2.93]}, "guest_Voronoi_volume_A3": 16.8, "largest_move_of_the_host_A": 0.42, "guest_Bader_charge_e": 0.15, "segregation_energy_eV": -0.28}}, {"form": "in place of Al, 2.3 Å from the plane", "such_places_per_nm2": 4.39, "r²SCAN": {"site_without_the_guest": {"neighbours": "4 Cu at a mean 2.53 Å and 9 Al at a mean 2.99 Å", "Voronoi_volume_A3": 15.4}, "guest_to_neighbours_A": {"Al": [2.65, 2.8, 2.8, 2.89, 3.02, 3.02, 3.07, 3.08, 3.09, 3.09, 3.14], "Cu": [2.65, 2.66, 2.69, 2.7]}, "guest_Voronoi_volume_A3": 15.5, "largest_move_of_the_host_A": 0.3, "guest_Bader_charge_e": -0.07, "segregation_energy_eV": -0.01}}, {"form": "in place of Al, 1.6 Å from the plane", "such_places_per_nm2": 4.39, "r²SCAN": {"site_without_the_guest": {"neighbours": "4 Cu at a mean 2.53 Å and 11 Al at a mean 3.10 Å", "Voronoi_volume_A3": 16.0}, "guest_to_neighbours_A": {"Cu": [2.66, 2.68, 2.7, 2.7], "Al": [2.68, 2.91, 2.95, 2.95, 2.95, 2.96, 3.08, 3.08, 3.09, 3.14]}, "guest_Voronoi_volume_A3": 16.1, "largest_move_of_the_host_A": 0.44, "guest_Bader_charge_e": 0.18, "segregation_energy_eV": 0.08}}, {"form": "in place of Al, on the plane", "such_places_per_nm2": 2.2, "r²SCAN": {"site_without_the_guest": {"neighbours": "6 Cu at a mean 2.66 Å and 11 Al at a mean 3.20 Å", "Voronoi_volume_A3": 16.2}, "guest_to_neighbours_A": {"Cu": [2.73, 2.74, 2.74, 2.75, 2.75, 2.75], "Al": [2.89, 2.9, 2.93, 2.93, 2.94, 2.94, 2.94, 3.43, 3.43, 3.48, 3.48]}, "guest_Voronoi_volume_A3": 16.1, "largest_move_of_the_host_A": 0.23, "guest_Bader_charge_e": 0.67, "segregation_energy_eV": 0.19}}, {"form": "in place of Al, on the plane (the tightest site)", "such_places_per_nm2": 2.2, "r²SCAN": {"site_without_the_guest": {"neighbours": "4 Cu at a mean 2.38 Å and 9 Al at a mean 2.93 Å", "Voronoi_volume_A3": 13.7}, "guest_to_neighbours_A": {"Cu": [2.56, 2.56, 2.56, 2.56], "Al": [2.71, 2.71, 2.76, 2.77, 2.77, 3.05, 3.06, 3.29, 3.3]}, "guest_Voronoi_volume_A3": 14.7, "largest_move_of_the_host_A": 0.19, "guest_Bader_charge_e": 0.06, "segregation_energy_eV": 0.73}}], "lowest_form": {"segregation_energy_eV": {"r²SCAN": -0.4, "PBEsol": -0.34, "RPBE": -0.3}, "agreement": "The methods agree on the sign. In r²SCAN, PBEsol and RPBE the boundary binds the guest. They span 0.10 eV, or 25% of the largest."}, "cohesion": {"method": "The cell is parted at a cut whose work is within 3% of the least that was found for the clean boundary, by 13 Å of vacuum, with a dipole correction, and relaxed. The change in the work of separation is the guest's energy on the faces less that in its lowest form at the boundary (Rice and Wang's measure), so a positive one strengthens it and a negative one embrittles it. This is ideal brittle parting, with no plasticity, and it matters only as far as the guest gathers there. r²SCAN relaxed 5 of the potential's forms on the faces.", "lab_check": "Too few measurements could be compared to pass or fail our changes to cohesion in conducting compounds. r²SCAN had the right sign for 0 of 2 guests that mechanical tests find to strengthen NiAl's boundaries, or for 2 of 2 with the guest left where the cut finds it. No other compound was checked.", "with_the_guest_in_its_lowest_form_on_or_just_under_either_face": {"form": "in place of Al, 1.4 Å beneath the outermost plane of a face that ends in Al and Cu", "r²SCAN": {"site_without_the_guest": {"neighbours": "4 Cu at a mean 2.55 Å and 10 Al at a mean 3.01 Å", "Voronoi_volume_A3": 15.7}, "guest_off_that_site_A": 0.91, "guest_to_neighbours_A": {"Al": [2.74, 2.82, 2.83, 2.89, 2.94, 2.96, 3.14, 3.17, 3.22], "Cu": [2.85, 2.88, 2.88, 2.89, 3.48]}, "guest_Voronoi_volume_A3": 18.6, "largest_move_of_the_host_A": 1.98, "guest_Bader_charge_e": 0.4, "change_in_work_function_eV": 0.01, "segregation_energy_eV": -0.17}, "change_in_work_of_separation_eV_per_guest": {"r²SCAN": 0.23, "PBEsol": 0.29, "RPBE": 0.29}, "at_this_coverage": {"r²SCAN": {"J_m2": 0.04, "percent_of_the_clean_work": 1.6}}, "agreement": "The methods agree on the sign. In r²SCAN, PBEsol and RPBE it raises the work of separation of the boundary. They span 0.06 eV, or 21% of the largest."}, "with_the_guest_left_where_that_cut_finds_it": {"form": "in place of Al, 1.0 Å beneath the outermost plane of a face that ends in Al and Cu, though open to the vacuum", "r²SCAN": {"site_without_the_guest": {"neighbours": "2 Cu at a mean 2.57 Å and 8 Al at a mean 2.93 Å"}, "guest_off_that_site_A": 0.49, "guest_to_neighbours_A": {"Al": [2.66, 2.73, 2.73, 2.86, 2.86, 2.86, 2.87, 2.91, 3.29], "Cu": [2.68, 2.68]}, "largest_move_of_the_host_A": 0.43, "guest_Bader_charge_e": -0.31, "change_in_work_function_eV": 0.02, "segregation_energy_eV": 0.26}, "change_in_work_of_separation_eV_per_guest": {"r²SCAN": 0.66, "PBEsol": 0.57, "RPBE": 0.5}, "at_this_coverage": {"r²SCAN": {"J_m2": 0.12, "percent_of_the_clean_work": 4.7}}, "agreement": "The methods agree on the sign. In r²SCAN, PBEsol and RPBE it raises the work of this parting, which isn't the easiest. They span 0.16 eV, or 24% of the largest."}}, "structure": {"about": "The lowest form at the boundary, relaxed in r²SCAN, in Å, from the guest outwards. The boundary is normal to z.", "cell": [[9.599, 0.0, 0.0], [-2.4, 9.489, 0.0], [0.0, 0.0, 26.702]], "atoms": "Ta 0.00 0.00 0.00; Al -2.41 1.27 0.00; Al 2.36 1.37 0.00; Al -0.03 -2.36 1.55; Al -0.02 -2.35 -1.56; Cu 1.14 1.79 2.00; Cu 1.14 1.78 -2.01; Al 2.28 -1.83 0.00; Cu -1.20 1.77 1.99; Cu -1.20 1.77 -2.00; Al -2.33 -1.80 0.00; Al -0.03 3.06 -0.01; Al 2.32 -0.41 2.23; Al 2.32 -0.42 -2.24; Al -2.38 -0.43 2.26; Al -2.37 -0.43 -2.27; Al -0.03 0.18 3.57; Al -0.02 0.18 -3.58; Cu -1.24 -4.09 -0.01; Cu 1.18 -4.12 0.00; Cu 3.60 1.78 1.99; Cu 3.60 1.78 -2.00; Cu 1.17 -2.07 3.81; Cu 1.18 -2.07 -3.82; Cu -1.23 -2.08 3.81; Cu -3.66 1.76 1.97; Cu -3.66 1.76 -1.99; Cu -1.22 -2.08 -3.82; Al -4.85 0.20 0.00; Al -0.04 3.40 3.52; Al -0.03 3.40 -3.53; Al 2.38 3.98 -1.65; Al 2.38 3.99 1.64; Al -2.44 3.95 1.66; Al -2.44 3.95 -1.67; Al 2.36 -3.72 2.26; Al 2.36 -3.72 -2.26; Al -2.42 -3.71 2.24; Al -2.41 -3.71 -2.26; Al 2.37 2.01 4.21; Al 2.37 2.01 -4.21; Al -2.42 2.01 4.20; Al -2.42 2.01 -4.21; Cu 3.56 -4.02 0.00; Cu -3.63 -3.98 -0.01; Al 4.77 -2.24 1.48; Al 4.77 -2.24 -1.50; Cu 3.57 -2.03 3.75; Cu 3.57 -2.03 -3.76; Cu -3.64 -2.04 3.76; Cu -3.63 -2.04 -3.77; Al -4.84 3.13 -0.01; Al 2.38 -0.43 5.37; Al 2.38 -0.43 -5.38; Al -2.42 -0.43 5.37; Al -2.42 -0.43 -5.38; Al -0.02 -4.30 4.09; Al -0.03 -4.30 -4.10; Al -4.83 0.22 -3.61; Al -4.83 0.22 3.61; Al -0.01 1.42 5.98; Al -0.02 1.42 -5.99; Al -0.02 -1.80 6.06; Al -0.02 -1.80 -6.07; Al -4.82 3.40 3.52; Al -4.82 3.39 -3.53; Cu 1.18 3.68 5.73; Cu 1.18 3.67 -5.74; Cu -1.22 3.66 5.74; Cu -1.22 3.66 -5.75; Al 2.38 -3.58 5.46; Al 2.38 -3.58 -5.47; Al -2.43 -3.59 5.45; Al -2.43 -3.59 -5.46; Al 4.77 -4.27 4.07; Al 4.77 -4.28 -4.08; Cu 3.58 3.67 5.72; Cu 3.58 3.67 -5.73; Cu 1.19 -0.15 7.60; Cu -1.21 -0.15 7.60; Cu 1.19 -0.15 -7.61; Cu -1.21 -0.16 -7.61; Cu -3.62 3.66 5.74; Cu -3.62 3.66 -5.75; Al -4.82 1.43 6.00; Al -4.82 1.42 -6.01; Al 4.78 -1.78 6.03; Al 4.78 -1.78 -6.04; Al 2.38 2.10 7.34; Al 2.38 2.10 -7.35; Al -2.42 2.09 7.35; Al -2.42 2.08 -7.36; Cu 3.59 -0.15 7.61; Al -0.01 -4.20 7.30; Cu -3.61 -0.16 7.61; Cu 3.59 -0.16 -7.62; Al -0.01 -4.20 -7.31; Cu -3.61 -0.16 -7.62; Al 2.40 -2.39 7.88; Al -2.40 -2.40 7.88; Al 2.40 -2.39 -7.89; Al -2.41 -2.40 -7.89; Al -0.01 3.95 7.97; Al -0.01 3.95 -7.98; Al 0.00 1.51 9.13; Al 0.00 1.51 -9.14; Al -0.01 -1.68 9.26; Al 0.00 -1.68 -9.27; Al 4.79 -4.18 7.28; Al 4.79 -4.18 -7.29; Al 2.40 0.13 9.82; Al -2.40 0.13 9.82; Al -4.82 3.94 7.97; Al -4.82 3.94 -7.98; Al 2.39 0.13 -9.83; Al -2.40 0.13 -9.84; Cu -1.20 -3.92 9.55; Cu 1.20 -3.91 9.56; Cu 1.20 -3.91 -9.57; Cu -1.20 -3.92 -9.57; Al -4.80 1.51 9.13; Al -4.80 1.51 -9.14; Al 2.40 3.32 9.73; Al -2.40 3.31 9.73; Al 2.40 3.31 -9.74; Al -2.40 3.31 -9.74; Al 4.80 -1.68 9.27; Al 4.80 -1.68 -9.28; Cu 3.60 -3.91 9.55; Cu -3.61 -3.91 9.56; Cu 3.60 -3.91 -9.56; Cu -3.61 -3.91 -9.56; Cu -1.22 1.75 11.36; Cu 1.23 1.75 11.36; Cu -1.22 1.75 -11.37; Cu 1.23 1.75 -11.37; Al -2.40 -2.26 11.10; Al 2.40 -2.26 11.10; Al -2.40 -2.26 -11.11; Al 2.40 -2.26 -11.11; Al 0.00 -0.44 11.70; Al 0.00 -0.44 -11.72; Al 0.00 3.96 11.07; Al 0.00 3.96 -11.08; Cu -3.57 1.75 11.36; Cu 3.58 1.75 11.36; Cu -3.57 1.75 -11.37; Cu 3.58 1.75 -11.37; Al 0.00 -3.67 11.83; Al 0.00 -3.67 -11.84; Al 4.80 -0.44 11.70; Al 4.80 -0.44 -11.72; Al -4.80 3.96 11.07; Al -4.80 3.96 -11.08; Al 4.80 -3.67 11.83; Al 4.80 -3.67 -11.84; Al 0.00 2.24 13.34; Cu -1.20 -1.93 13.34; Cu 1.21 -1.93 13.34; Al -2.40 0.40 13.34; Al 2.40 0.40 13.34; Cu -3.59 -1.93 13.34; Cu 3.60 -1.93 13.34; Al -2.40 3.39 13.34; Al 2.40 3.39 13.34; Al -2.40 -4.18 13.34; Al 2.40 -4.18 13.34; Al -4.80 2.24 13.34"}, "run_times": ["relaxations with the learned potential PET-MAD, which propose the guest's sites, 3 runs (96 to 168 atoms): 63 to 358 s each on 16 vCPUs (AMD EPYC).", "r²SCAN relaxation, 15 runs (96 to 168 atoms): 84 to 1,080 s each on 8 vCPUs (AMD EPYC, Intel Xeon).", "r²SCAN single point, with a search for lower electronic states, in the DFT code (96 atoms): 375 s on 8 vCPUs (AMD EPYC).", "r²SCAN single point, with a search for lower electronic states, in the DFT code, 3 runs (96 to 168 atoms): 217 to 861 s each on 16 vCPUs (AMD EPYC, Intel Xeon).", "PBEsol stresses of the perfect crystal, for its lattice, in the DFT code (6 atoms): 51 s on 16 vCPUs (AMD EPYC).", "PBEsol single point, with a search for lower electronic states, in the DFT code, 2 runs (96 atoms): 158 to 196 s each on 8 vCPUs (AMD EPYC, Intel Xeon).", "RPBE stresses of the perfect crystal, for its lattice, in the DFT code (6 atoms): 49 s on 16 vCPUs (AMD EPYC).", "RPBE single point, with a search for lower electronic states, in the DFT code, 2 runs (96 atoms): 138 to 244 s each on 8 vCPUs (AMD EPYC, Intel Xeon).", "r²SCAN single point, with a search for lower electronic states, in the DFT code, 10 runs (168 atoms): 31 to 54 s each on one H100.", "PBEsol single point, with a search for lower electronic states, in the DFT code, 3 runs (168 atoms): 21 to 28 s each on one H100.", "PBEsol single point, with a search for lower electronic states, in the DFT code, 2 runs (168 atoms): 178 to 584 s each on 16 vCPUs (AMD EPYC, AMD EPYC 9R45).", "RPBE single point, with a search for lower electronic states, in the DFT code, 3 runs (168 atoms): 28 to 29 s each on one H100.", "RPBE single point, with a search for lower electronic states, in the DFT code, 2 runs (168 atoms): 336 to 449 s each on 16 vCPUs (AMD EPYC, Intel Xeon 6975P-C).", "r²SCAN relaxation, 5 runs (168 atoms): 16 to 25 s each on one H100."]}